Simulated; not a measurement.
{"formula": "Ag2MgSiS4", "space_group": "I-42m", "property": "piezoelectric response", "method": {"name": "r²SCAN, from the Berry phases and stresses of strained cells, the Born charges and the vibrations at Γ, at 0 K", "program": "dft", "known_error": "In our tests of r²SCAN on three crystals like wurtzite, d₃₃ was 2 to 20% from the measured one, and a soft crystal's coefficients, or those whose electrons' and atoms' parts largely cancel, can be much further off."}, "notes": ["The coefficients are the independent ones of one domain, in Voigt's notation, with x along a and y in the plane of a and b. e is for a held strain, and d for a free crystal.", "The remaining notes are on the crystal's structure and ground state.", "r²SCAN puts Cu's and Ag's filled d levels too high, so such a compound's gap is typically 0.6 to 1.1 eV too narrow, and can close."], "structure": {"cell": {"a": 5.467, "c": 11.603}, "sites": [["Ag", "4d", 0, 0.5, 0.25], ["Mg", "2a", 0, 0, 0], ["Si", "2b", 0, 0, 0.5], ["S", "8i", 0.2238, 0.2238, 0.3916]], "relaxed_in": "r²SCAN", "starting_structure": "a calculated one, made by putting other elements into a structure from the Materials Project or the Crystallography Open Database and relaxing it with the learned potential PET-OMat"}, "values": {"largest_longitudinal_e_C_per_m2": 0.34, "largest_longitudinal_d_pC_per_N": 7.4, "largest_shear_d_pC_per_N": 14.0, "size_of_hydrostatic_d_pC_per_N": 0.0, "largest_longitudinal_g_mV_m_per_N": 103, "largest_thickness_coupling_k2_percent": 1.7, "largest_shear_thickness_coupling_k2_percent": 5.6, "largest_clamped_film_e31f_C_per_m2": 0.37, "largest_harvesting_figure_GPa": 1.9, "e_C_per_m2": {"e14": -0.26, "e36": -0.35}, "d_pC_per_N": {"d14": -12.3, "d36": -14.0}, "elastic_constants_GPa": {"C11": 80.2, "C12": 57.1, "C13": 55.0, "C33": 83.1, "C44": 21.4, "C66": 24.9}}, "ground_state": {"method": "r²SCAN", "program": "dft", "energy_above_hull_meV_per_atom": 29, "magnetic_order": "none"}, "notes_on_the_results": {"notes": ["The longitudinal e is largest in size along (x, y, z) = (0.58, 0.58, 0.58), at −0.34 C/m². Of that, +0.59 comes from the electrons with the atoms held, and −0.93 from the atoms' shifts.", "A plate's most nearly longitudinal thickness vibration has a coupling k² of up to 1.7%, with the plate's normal along (x, y, z) = (0.57, 0.57, 0.59). Along it, the static permittivity with the cell held is 7.7, and the stiffness against stretching is 94 GPa. A shear thickness vibration's k² is up to 5.6%, with the normal along (x, y, z) = (0.69, 0.00, 0.72). Its motion is along (x, y, z) = (0.00, 1.00, 0.00), with an e of 0.30 C/m² in size and a stiffness at zero field of 23.1 GPa. The static permittivity along that normal is 7.7.", "In a film that its substrate holds in the plane, the transverse coefficient e₃₁,f, which is the charge on its faces for a stretch in the plane, is up to 0.37 C/m² in size, with the film's normal along (x, y, z) = (0.55, 0.55, 0.63). With that normal, e₃₁,f is +0.37 C/m² for a stretch along (x, y, z) = (0.71, −0.71, 0.00), against +0.30 for one across that. Of the +0.37, −0.56 comes from the electrons with the atoms held, and +0.93 from the atoms' shifts. The harvesting figure e₃₁,f²/ε is up to 1.9 GPa, with the normal along (x, y, z) = (0.55, 0.55, 0.63), where the film's relative permittivity is 7.8.", "In size, the largest longitudinal d is 7.4 pC/N, along (x, y, z) = (0.58, 0.58, 0.58). The largest voltage coefficient g of a plate with electrodes on its faces, which is d over the free crystal's permittivity, both along its normal, is 103 mV m/N, along (x, y, z) = (0.58, 0.58, 0.58). The largest shear coefficient of any cut is 14.0 pC/N in size, with the field along c, and the shear in the plane normal to the field. The crystal isn't polar, so an equal pressure on all sides gives no polarisation."]}, "run_times": {"this_property": ["r²SCAN DFPT Γ-point phonons, permittivity and Born charges with their ground state (8 atoms, 75 k-points, further k-points of its own for the field's response): 46 s on 4 vCPUs (Intel Xeon 6975P-C).", "r²SCAN single point with Berry-phase polarisation, 5 runs (8 atoms, 5×5×5 k-mesh): 13 to 25 s each on 4 vCPUs (AMD EPYC), summing to 98 s.", "Together these used 9.6 vCPU-minutes."]}}